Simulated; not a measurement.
{"material": "amorphous SiO₂/largely crystalline HfO₂ with an oxide layer of 75% Sn and 25% Na", "family": "dipole layers between amorphous silica and largely crystalline hafnia", "design": {"dopant": "Na", "codopant": "Sn", "share": 75}, "added_cations_1e14_per_cm2": {"Na": 1.81, "Sn": 5.44}, "method": "Learned potentials made this structure. NEP89 quenched the two films, and PET-MAD relaxed them, and then, with every mass set to 25 u, melted the middle of the stack at 5000 K, held it at 3200 K for 4.5 ps, cooled it to 1400 K in 9 ps and then to 100 K, and relaxed it. r²SCAN at 500 eV (PAW, Γ point, dipole correction) then relaxed it for up to 12 steps, towards 0.12 eV/Å. Atoms tagged 0 stayed where the potentials put them, and those tagged 2 moved as one body. The undoped stacks' and crystalline oxides' values were calculated beforehand in the DFT code, with the same PAW files. A threshold shift is the vacuum step of a blank, which is the same stack with a layer of HfO₂, less this stack's.", "check_against_measurements": "This method missed its check: for six elements, differences between mean shifts were 0.32 V off, where 0.25 was allowed and predicting no change gives 0.44. That supports a large change's direction, and not its size. The other quantities are unchecked. No measured shift was compared for Na. No measured shift was compared for Sn.", "limits": "There is no silicon channel, gate metal or fixed charge, and the layer was put at the interface by hand. The potentials have no explicit long-range electrostatics. PET-MAD's energies favour large dipoles more than r²SCAN's do, so it probably exaggerates differences between layers. The slab's free faces can set its gap. The melt's height is fixed by an assumed volume for each oxide, which the added thickness mostly repeats.", "note": "This is one small glass. Its step scatters from glass to glass by 0.6 to 1.2 V, depending on the layer, so only the mean of many is a prediction. A state's shares are as the DFT code divides it among the atoms, and another division would give other shares.", "zero_of_the_shifts": "The blank only adds HfO₂ to HfO₂, which should shift nothing, yet its vacuum step lies 0.26 ± 0.05 V from that of the stack with no layer, for an unknown cause. So the zero of these shifts is unsure by about that much, and those from the blank were mostly more negative than the measured ones.", "threshold_shift_of_all_cells_V": {"mean": -0.454, "standard_error": 0.077, "cells": 123, "mean_from_the_stack_with_no_layer": -0.196}, "r2SCAN": {"vacuum_step_hafnia_less_silica_eV": 0.117, "slab_gap_eV": 1.944, "highest_filled_state_shares": {"O": 0.95, "Si": 0.0, "Hf": 0.05, "Sn": 0.0, "Na": 0.0}, "lowest_empty_state_shares": {"O": 0.59, "Si": 0.06, "Hf": 0.01, "Sn": 0.33, "Na": 0.01}, "threshold_shift_V": -1.22, "largest_force_left_eV_per_angstrom": 0.072, "dopants": {"Na": {"effective_coordination_number": 4.9, "oxygen_bond_angstrom": 2.409, "share_of_its_oxygens_on_Si": 0.5, "share_of_its_oxygens_on_Hf": 0.5}, "Sn": {"effective_coordination_number": 5.07, "oxygen_bond_angstrom": 2.029, "share_of_its_oxygens_on_Si": 0.46, "share_of_its_oxygens_on_Hf": 0.58}}, "Si_O_Si_bridges": 39, "oxygens_on_one_Si": 18, "O_O_bonds": 0}, "structure_from_the_learned_potentials": {"cell_angstrom": [10.5, 10.5, 29.0], "elements": "O Si O Si O O Si Si O Si O Si O O O O Si O O O O Si Si O O O Si O O O O O Si O O O O Si O O O O Si O O Si Si Si O O O Si O O Si O O O O O O Si Si O O O O O Si Si Si Si O O O O O Hf O Hf O Hf O O O O Hf O O O Hf O O O Hf Hf O O O O O Hf O O O Hf O O O O O Hf Hf Hf Hf Hf Hf O O Hf O O O O Hf Hf O Hf O O Hf O Hf O O O O Hf Hf Hf O O O O O O O Sn O O O O Sn O O O Na O Sn Sn Na Sn Sn O O", "tags": "110001111000001110101000011001101010100010010100000011001001111111111100121211121111221212211211111221221222122112122122212212122222111122121211111111111111111111111", "positions_angstrom": [[7.996, 0.364, 14.531], [5.988, 1.136, 10.225], [5.775, 4.204, 5.538], [0.482, 7.724, 6.181], [7.397, 4.171, 7.548], [2.654, 3.605, 9.957], [4.068, 7.584, 11.291], [4.424, 7.761, 14.216], [3.423, 2.262, 12.586], [7.151, 4.893, 6.101], [1.87, 5.605, 8.416], [2.647, 4.184, 8.427], [4.549, 8.046, 6.439], [10.038, 4.964, 7.412], [6.829, 2.408, 9.608], [7.453, 5.274, 10.122], [6.436, 6.491, 9.792], [0.224, 9.252, 5.636], [7.472, 7.76, 9.828], [6.677, 8.81, 7.552], [4.451, 1.2, 9.691], [1.114, 0.074, 6.089], [10.056, 5.0, 5.781], [2.691, 8.866, 8.342], [0.391, 0.531, 7.457], [10.039, 6.896, 14.911], [6.646, 4.175, 14.615], [0.072, 7.45, 7.756], [1.223, 1.496, 5.308], [10.129, 5.903, 9.912], [0.942, 2.033, 11.648], [8.544, 4.627, 5.277], [2.86, 9.088, 9.909], [0.797, 4.043, 5.301], [8.934, 1.64, 12.337], [3.434, 2.932, 5.592], [6.817, 10.306, 9.76], [5.918, 7.465, 7.07], [4.088, 4.281, 7.691], [10.306, 6.548, 5.299], [5.268, 9.084, 13.884], [8.363, 1.619, 7.642], [0.286, 5.98, 8.437], [9.833, 1.113, 9.792], [2.669, 10.062, 6.142], [8.945, 5.086, 10.76], [9.507, 0.617, 8.265], [7.537, 9.067, 8.897], [5.611, 6.534, 8.362], [2.092, 7.518, 6.129], [8.942, 9.605, 8.369], [4.738, 3.371, 6.495], [9.434, 3.545, 10.592], [9.952, 4.304, 15.961], [7.131, 2.637, 8.032], [1.788, 3.089, 7.554], [9.012, 5.587, 12.267], [5.706, 2.26, 7.265], [6.842, 6.506, 6.133], [5.729, 3.698, 13.29], [2.553, 7.559, 10.562], [9.846, 2.07, 11.076], [5.109, 2.196, 13.066], [5.245, 6.542, 10.91], [7.958, 3.053, 14.401], [2.066, 10.389, 10.42], [3.63, 7.43, 12.817], [4.38, 9.042, 10.597], [8.751, 1.658, 13.98], [1.116, 6.534, 18.954], [1.808, 2.898, 5.917], [3.081, 8.616, 6.777], [7.485, 2.772, 18.078], [2.09, 8.997, 23.719], [8.722, 5.162, 19.946], [5.59, 8.995, 23.715], [7.795, 10.362, 18.159], [9.528, 9.134, 18.71], [0.2, 0.14, 18.037], [3.841, 2.598, 23.281], [5.867, 7.842, 19.938], [3.673, 3.872, 19.493], [5.389, 0.012, 16.911], [2.771, 1.041, 17.572], [3.843, 4.067, 21.89], [7.343, 4.066, 21.9], [8.339, 7.083, 16.333], [2.099, 6.554, 23.664], [2.014, 2.965, 19.908], [0.34, 4.07, 21.903], [7.34, 2.593, 23.286], [4.749, 2.33, 19.089], [3.265, 4.304, 17.557], [9.09, 6.553, 23.671], [0.577, 1.588, 19.596], [4.025, 7.282, 19.516], [5.222, 6.422, 14.618], [7.887, 7.849, 18.457], [4.003, 9.099, 18.742], [2.094, 3.746, 23.711], [7.345, 1.341, 21.7], [4.196, 5.787, 16.221], [3.849, 6.595, 21.705], [0.333, 1.344, 21.705], [2.148, 5.654, 15.615], [5.593, 5.184, 22.188], [0.338, 9.316, 21.906], [7.344, 6.594, 21.709], [0.764, 4.4, 13.216], [3.839, 9.315, 21.899], [9.089, 3.745, 23.719], [7.107, 6.211, 19.442], [1.21, 0.847, 16.472], [3.842, 7.846, 23.292], [9.07, 3.959, 18.232], [0.34, 7.849, 23.299], [9.091, 5.186, 22.195], [5.219, 1.392, 14.44], [5.592, 1.302, 23.651], [7.341, 7.846, 23.295], [3.84, 1.34, 21.7], [0.39, 5.279, 18.21], [7.343, 9.313, 21.901], [5.592, 6.551, 23.665], [1.279, 7.704, 15.947], [0.339, 2.598, 23.289], [2.138, 2.579, 15.422], [5.592, 10.429, 22.182], [0.343, 6.596, 21.714], [9.089, 8.997, 23.723], [2.089, 10.433, 22.188], [5.588, 3.743, 23.712], [6.168, 9.14, 18.206], [1.348, 9.636, 15.534], [2.076, 7.267, 17.827], [2.058, 0.154, 20.114], [2.089, 1.306, 23.656], [9.089, 10.433, 22.189], [7.576, 1.371, 19.473], [2.094, 5.186, 22.189], [5.58, 4.212, 15.836], [9.087, 1.302, 23.662], [0.388, 2.638, 17.656], [7.824, 5.538, 17.557], [5.855, 1.422, 11.837], [0.152, 7.691, 19.49], [6.968, 8.501, 16.138], [1.44, 2.617, 13.581], [10.332, 1.663, 14.507], [9.215, 0.073, 20.149], [2.333, 5.872, 19.908], [4.986, 6.718, 17.801], [2.808, 1.725, 10.647], [9.962, 8.165, 16.936], [9.312, 2.576, 19.759], [5.33, 5.209, 19.995], [1.478, 5.736, 11.482], [3.373, 7.81, 15.456], [9.595, 5.105, 14.133], [1.361, 4.158, 16.698], [4.623, 2.255, 16.619], [3.813, 0.549, 19.235], [6.222, 10.234, 15.16], [7.664, 5.498, 14.73], [5.798, 0.101, 19.875]]}, "structure_after_r2SCAN": {"cell_angstrom": [10.5, 10.5, 29.0], "elements": "O Si O Si O O Si Si O Si O Si O O O O Si O O O O Si Si O O O Si O O O O O Si O O O O Si O O O O Si O O Si Si Si O O O Si O O Si O O O O O O Si Si O O O O O Si Si Si Si O O O O O Hf O Hf O Hf O O O O Hf O O O Hf O O O Hf Hf O O O O O Hf O O O Hf O O O O O Hf Hf Hf Hf Hf Hf O O Hf O O O O Hf Hf O Hf O O Hf O Hf O O O O Hf Hf Hf O O O O O O O Sn O O O O Sn O O O Na O Sn Sn Na Sn Sn O O", "tags": "110001111000001110101000011001101010100010010100000011001001111111111100121211121111221212211211111221221222122112122122212212122222111122121211111111111111111111111", "positions_angstrom": [[8.155, 0.296, 14.43], [6.028, 1.116, 10.209], [5.775, 4.204, 5.538], [0.482, 7.724, 6.181], [7.397, 4.171, 7.548], [2.728, 3.562, 9.919], [4.076, 7.522, 11.268], [4.678, 7.563, 14.128], [3.537, 2.164, 12.554], [7.151, 4.893, 6.101], [1.87, 5.605, 8.416], [2.647, 4.184, 8.427], [4.549, 8.046, 6.439], [10.038, 4.964, 7.412], [6.839, 2.412, 9.603], [7.487, 5.265, 10.142], [6.451, 6.464, 9.791], [0.224, 9.252, 5.636], [7.466, 7.75, 9.814], [6.677, 8.81, 7.552], [4.501, 1.156, 9.658], [1.114, 0.074, 6.089], [10.056, 5.0, 5.781], [2.691, 8.866, 8.342], [0.391, 0.531, 7.457], [10.311, 6.728, 14.791], [6.82, 4.108, 14.563], [0.072, 7.45, 7.756], [1.223, 1.496, 5.308], [10.116, 5.945, 9.899], [1.025, 2.026, 11.579], [8.544, 4.627, 5.277], [2.894, 9.064, 9.91], [0.797, 4.043, 5.301], [9.012, 1.621, 12.254], [3.434, 2.932, 5.592], [6.853, 10.3, 9.745], [5.918, 7.465, 7.07], [4.088, 4.281, 7.691], [10.306, 6.548, 5.299], [5.601, 8.831, 13.773], [8.363, 1.619, 7.642], [0.286, 5.98, 8.437], [9.887, 1.095, 9.764], [2.669, 10.062, 6.142], [8.996, 5.056, 10.746], [9.507, 0.617, 8.265], [7.537, 9.067, 8.897], [5.611, 6.534, 8.362], [2.092, 7.518, 6.129], [8.942, 9.605, 8.369], [4.738, 3.371, 6.495], [9.492, 3.529, 10.499], [10.233, 4.137, 15.931], [7.131, 2.637, 8.032], [1.788, 3.089, 7.554], [9.16, 5.508, 12.259], [5.706, 2.26, 7.265], [6.842, 6.506, 6.133], [5.88, 3.545, 13.29], [2.534, 7.564, 10.591], [9.935, 2.074, 11.024], [5.216, 2.064, 13.066], [5.248, 6.472, 10.894], [8.18, 3.018, 14.328], [2.137, 10.373, 10.44], [3.695, 7.412, 12.813], [4.429, 8.957, 10.538], [8.92, 1.585, 13.898], [1.494, 6.366, 18.865], [1.808, 2.898, 5.917], [3.081, 8.616, 6.777], [7.858, 2.586, 18.015], [2.512, 8.798, 23.628], [9.124, 4.972, 19.863], [6.013, 8.796, 23.624], [8.197, 10.19, 18.066], [9.923, 8.977, 18.608], [0.621, -0.039, 17.946], [4.264, 2.399, 23.19], [6.289, 7.68, 19.871], [4.065, 3.726, 19.398], [5.759, -0.129, 16.854], [3.194, 0.84, 17.449], [4.266, 3.868, 21.799], [7.765, 3.867, 21.808], [8.654, 6.94, 16.28], [2.522, 6.355, 23.572], [2.424, 2.796, 19.809], [0.762, 3.871, 21.812], [7.762, 2.394, 23.195], [5.104, 2.174, 18.98], [3.58, 4.153, 17.46], [9.512, 6.354, 23.58], [0.984, 1.422, 19.523], [4.445, 7.131, 19.503], [5.371, 6.14, 14.408], [8.261, 7.685, 18.343], [4.403, 8.929, 18.69], [2.516, 3.547, 23.62], [7.767, 1.142, 21.608], [4.461, 5.658, 16.187], [4.271, 6.397, 21.614], [0.755, 1.145, 21.614], [2.423, 5.508, 15.513], [6.016, 4.986, 22.096], [0.76, 9.117, 21.814], [7.766, 6.395, 21.617], [0.905, 4.33, 13.161], [4.261, 9.116, 21.807], [9.511, 3.546, 23.628], [7.52, 6.045, 19.387], [1.626, 0.668, 16.391], [4.264, 7.648, 23.201], [9.433, 3.778, 18.155], [0.762, 7.65, 23.208], [9.513, 4.987, 22.104], [5.34, 1.181, 14.388], [6.014, 1.103, 23.56], [7.763, 7.647, 23.204], [4.262, 1.142, 21.608], [0.762, 5.104, 18.143], [7.765, 9.114, 21.81], [6.014, 6.352, 23.574], [1.589, 7.546, 15.853], [0.761, 2.399, 23.198], [2.372, 2.442, 15.303], [6.014, 10.23, 22.091], [0.765, 6.397, 21.622], [9.511, 8.798, 23.632], [2.511, 10.234, 22.097], [6.01, 3.545, 23.621], [6.554, 8.985, 18.13], [1.704, 9.476, 15.395], [2.394, 7.106, 17.697], [2.463, -0.015, 20.014], [2.511, 1.107, 23.565], [9.511, 10.234, 22.098], [7.993, 1.184, 19.402], [2.516, 4.987, 22.098], [5.841, 4.081, 15.837], [9.509, 1.104, 23.571], [0.778, 2.456, 17.568], [8.194, 5.373, 17.494], [5.937, 1.324, 11.813], [0.509, 7.512, 19.392], [7.263, 8.335, 16.047], [1.583, 2.554, 13.512], [10.506, 1.562, 14.365], [9.632, -0.112, 20.054], [2.736, 5.723, 19.793], [5.314, 6.549, 17.742], [2.881, 1.713, 10.612], [10.31, 8.009, 16.823], [9.713, 2.392, 19.675], [5.753, 5.031, 19.903], [1.066, 6.33, 11.912], [3.745, 7.659, 15.451], [9.747, 4.916, 14.134], [1.676, 4.004, 16.617], [5.05, 2.101, 16.609], [4.213, 0.384, 19.15], [6.44, 10.045, 15.063], [7.851, 5.421, 14.698], [6.202, -0.056, 19.778]]}, "run_times": ["melt and quench of 2 cells with the learned potential PET-MAD, 64 runs (165 atoms): 2,116 to 9,102 s each on 4 vCPUs (AMD EPYC, Intel Xeon).", "r²SCAN relaxation, 128 runs (165 atoms): 138 to 1,027 s each on 16 vCPUs (AMD EPYC, Intel Xeon).", "HSE06 single point, 4 runs (165 atoms): 750 to 912 s each on 16 vCPUs (Intel Xeon)."]}